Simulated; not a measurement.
{"formula": "BaMg2P2", "space_group": "P-3m1", "property": "point defect", "of": {"defect": "S on P's site"}, "method": {"name": "HSE06 supercell at one k-point, with the atoms held where r²SCAN+rVV10 left them after a search in PBEsol, and corrected for its size", "program": "VASP 6.6.1, with our DFT code for the band gap and the permittivities, and pydefect 0.10.1 for the correction", "known_error": "Twenty donors' levels were 0.13 eV from measured ones on average, but the eight deeper than 0.1 eV were 0.3 off and the worst 1.2."}, "notes": ["Charges from +1 to −1 were calculated, in a supercell of 50 atoms whose images lie 10.7 Å apart. There, at one mean-value k-point, away from Γ, VASP relaxed ten defect structures with PBEsol, and then, with r²SCAN+rVV10, the best at each charge that the defect held. A relaxation stops, often at its first step in the second functional, once it is predicted to gain under 4 meV more in the first or 8 meV in the second, and that gain is counted. One that runs out of steps may have up to 50 meV left. The size correction (after Kumagai and Oba) uses a static permittivity of 13.3 to 15.6 by axis.", "Only the nearest neighbours are listed, so longer bonds may be left out.", "A shallow level's depth isn't the hybrid's own, since the model takes its mass and permittivity from the study in r²SCAN.", "The remaining notes are on the crystal's structure and ground state.", "The gap in r²SCAN+rVV10 is typically 20 to 30% too narrow, by our tests."], "caution": "Some of these results are doubtful; see the notes after them.", "values": {"host_band_gap_eV": 1.79, "stable_charges": [1, 0], "transition_levels": [{"charges": "+1/0", "above_valence_band_eV": 1.76, "below_conduction_band_eV": 0.03, "kind": "shallow donor"}]}, "structure": {"cell": {"a": 4.354, "c": 7.581}, "sites": [["Ba", "1a", 0, 0, 0], ["Mg", "2d", "1/3", "2/3", 0.3772], ["P", "2d", "1/3", "2/3", 0.7231]], "relaxed_in": "r²SCAN+rVV10", "starting_structure": "a calculated one from the Materials Project"}, "ground_state": {"method": "r²SCAN+rVV10", "program": "our DFT code", "energy_above_hull_meV_per_atom": 0, "magnetic_order": "none"}, "notes_on_the_results": {"notes": ["VASP then ran HSE06 on two of the defect's structures and on the perfect cell, with the atoms held. Those are the states that were stable in r²SCAN or might become so, and the hybrid hasn't tested any other charge. The valence-band top is the perfect cell's highest level, moved by r²SCAN's step from its k-point to the true top, and the gap of 1.8 eV is HSE06's by our DFT code.", "As the Fermi level rises through the gap, the defect's charge goes from +1 to 0. (+1/0) is shallow: no deeper state of its electron was found, and a hydrogen-like model with a calculated band mass of 0.41 free-electron masses binds it by roughly 0.028 eV. No negative state was found to be stable in the gap.", "Counting from the valence-band top, the study from r²SCAN+rVV10's energies, in the same gap, has (+1/0) shallow, about 0.028 eV from the conduction-band bottom by a hydrogen-like model.", "At a charge of +1, it has 4 Mg at 2.60 to 2.68 Å and 3 Ba at 3.38 Å, where P had 4 Mg at 2.63 Å and 3 Ba at 3.27 Å.", "In HSE06 some of the charge is in a band at a charge of 0, so that state is left out.", "At a charge of −1 the extra electrons spread widely from each of the search's usual starting structures that settled in PBEsol, whose conduction band lies too low. A DX centre isn't ruled out.", "These further numbers aren't settled. A state at a charge of 0 isn't counted, since some of the charge is in a band. If it is counted, then by HSE06's own states, at +1 and 0, (+1/0) lies 0.16 eV inside the conduction band. The energy of so spread an electron depends on the cell. At its one k-point, the perfect crystal's lowest empty level lies 0.43 eV above the conduction-band bottom, and the electron gains up to 0.11 eV by exchange with itself."]}, "run_times": {"this_property": ["Our DFT code, r²SCAN single point, 2 runs (5 atoms): 5 s (81 k-points) and 7 s (375 k-points) on 4 vCPUs (AMD EPYC).", "Our DFT code, r²SCAN single point with band energies, 4 runs (5 atoms): from 4 s (81 k-points, bands at 12 k-points) to 7 s (81 k-points, bands at 68 k-points) on 4 vCPUs (AMD EPYC), summing to 23 s.", "Our DFT code, HSE06 single point (5 atoms, 144 k-points): 18 s on 16 vCPUs (AMD EPYC).", "Our DFT code, r²SCAN DFPT Γ-point phonons, permittivity and Born charges with their ground state (5 atoms, 144 k-points, further k-points of its own for the field's response): 20 s on 16 vCPUs (AMD EPYC).", "pydefect, finite-size charge corrections, 10 runs: 2 to 3 s each on 4 vCPUs, summing to 26 s.", "Its runs, timed or not, include those on the perfect crystal, and the semilocal search for the defect's structures."]}}